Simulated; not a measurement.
{"material": "amorphous Ge₂₃Se₇₇", "family": "infrared chalcogenide glasses", "design": {"base": "Se", "second": "Ge", "second_percent": 23, "third": null, "third_percent": 0, "fourth": null, "fourth_percent": 0}, "nominal_atomic_percent": {"Ge": 23.0, "Se": 77.0}, "method": "A learned potential (a NEP) cooled 6 melts of about 100 atoms (starting temperature 1200 K) at 0.7 K/ps, under 0.3 GPa, and another, PET-MAD, annealed them. r²SCAN+rVV10 then relaxed each glass's atoms and volume at 0 K. The melts were cooled under a load, which was chosen to bring six trial glasses near their measured densities. So fast a quench leaves more disorder than a real glass has, and the composition may really crystallise or unmix. VASP then calculated the cells in r²SCAN+rVV10 at one k-point, without spin. A cell counts as relaxed if no force is over 0.15 eV/Å. A learned potential proposes how the ions follow a strain or a field, and directions in which it slides are pinned. That can leave one cell's modulus a fifth too high. The moduli are Voigt's averages, an upper bound. Neighbours are counted within 0.4 Å of the sum of their covalent radii but not across four-membered rings, and their means are over the atoms. The mean bond length averages each kind of bond's median. The formation energy is from the elements' crystals and molecules, whose runs had their own cutoff and k-meshes, with no correction. The electrons' responses are plain r²SCAN's. The spectrum is of independent electrons on a finer mesh, with the empty bands raised by HSE06's shift. Tauc's line is fitted where α is 100,000 to 400,000 per cm. The index is at 1550 nm, from that spectrum alone. The index leaves out the defects' absorption, below the Tauc gap or under 0.25 eV in r²SCAN. A nearly gapless cell's index can be a fifth from the others'.", "check_against_measurements": {"summary": "Against measurements on chalcogenide films and glasses, this method's mean error, and its root-mean-square error in a change, were: density 3% low and 4% (32 cases, and 1 with no value); Young's modulus 14% low and 20% (32 cases); index 7% high and 11% (18 cases); dielectric constant κ 4% high and 24% (8 cases, and 2 with no value); Tauc gap 22% low and 29% (27 cases). Over amorphous materials of all sorts, they were 1% high and 2% for 50 bond lengths, and 1% high and 13% for 53 coordination numbers. Between like materials the Tauc gap did no better than predicting no change. There were too few cases to judge dielectric constant κ. No formation energy or thermal conductivity was compared.", "properties": {"density": {"bar": "met", "least_change_taken_as_resolved": "10%"}, "Young's modulus": {"bar": "missed, with an error in a change of 20%, against a bar of 13% and 44% for predicting no change", "least_change_taken_as_resolved": "22%"}, "refractive index": {"bar": "missed, with an error in a change of 11%, against a bar of 3.5% and 22% for predicting no change", "least_change_taken_as_resolved": "13%"}, "mean bond length": {"bar": "missed, with an error in a change of 2.7% among films, against a bar of 2% and 22% for predicting no change", "least_change_taken_as_resolved": "4%"}, "mean coordination number": {"bar": "missed, with an error in a change of 13% (15% among films), against a bar of 10% and 69% for predicting no change", "least_change_taken_as_resolved": "17%"}}, "failed": {"Tauc gap, between like materials": "an error in a change of 29%, against a bar of 9% and 24% for predicting no change"}}, "remarks": ["Tauc's line is fitted to the cells' mean r²SCAN spectrum of independent electrons, raised by that much, where α is 100,000 to 400,000 cm⁻¹."], "density_g_per_cm3": {"mean": 4.179, "standard_error": 0.04, "cells": 6}, "youngs_modulus_gpa": {"mean": 13.797, "standard_error": 1.093, "cells": 6}, "refractive_index": {"mean": 2.49, "standard_error": 0.037, "cells": 4}, "static_dielectric_constant": {"mean": 8.051, "standard_error": 0.427, "cells": 4}, "tauc_gap_ev": {"mean": 1.749, "standard_error": 0.041, "cells": 4}, "mean_coordination": {"mean": 2.46, "standard_error": 0.0, "cells": 6}, "mean_bond_length_angstrom": {"mean": 2.375, "standard_error": 0.001, "cells": 6}, "formation_energy_ev_per_atom": {"mean": -0.125, "standard_error": 0.002, "cells": 6}, "reuss_lower_bound_on_youngs_modulus_gpa": 11.586, "neighbours": {"Ge": {"Se": {"number": 3.986, "median_distance_angstrom": 2.382}}, "Se": {"Ge": {"number": 1.19, "median_distance_angstrom": 2.382}, "Se": {"number": 0.81, "median_distance_angstrom": 2.353}}}, "spectrum": {"note": "Near and below the gap it includes the defect states that so fast a quench leaves.", "photon_energy_ev": [0.7, 1.2, 1.7, 2.2, 2.7, 3.2, 3.7, 4.2, 4.7], "epsilon_2": [0.0, 0.0, 0.332, 1.019, 3.148, 5.349, 6.125, 5.81, 5.322]}, "notes_on_the_results": {"remarks": ["HSE06's highest filled and lowest empty levels at Γ, which may be a defect's, lie 1.68, 2.02, 1.89, 1.93 eV apart in the cells. It puts the six levels on each side of the gap 0.62 eV further apart, on average, than r²SCAN does.", "The cells' own indices are 2.506, 2.378, 2.530, 2.544, and those cells' mean density is 4.183 g/cm³."]}, "run_times": ["melt and quench on a learned NEP in LAMMPS, and an anneal on PET-MAD-S 1.6, 6 runs (100 atoms): 791 to 1,201 s each on 4 vCPUs (AMD EPYC).", "r²SCAN+rVV10 relaxation in VASP, 6 runs (100 atoms): 435 to 1,938 s each on 16 vCPUs (AMD EPYC, Intel Xeon).", "r²SCAN response to a field in VASP, 4 runs (100 atoms): 1,221 to 2,270 s each on 16 vCPUs (AMD EPYC, Intel Xeon).", "r²SCAN+rVV10 force constants in VASP, 4 runs (100 atoms): 515 to 1,366 s each on 16 vCPUs (AMD EPYC, Intel Xeon).", "r²SCAN+rVV10 elastic constants in VASP, 6 runs (100 atoms): 712 to 1,521 s each on 16 vCPUs (AMD EPYC).", "HSE06 levels in VASP, 4 runs (100 atoms): 158 to 204 s each on 16 vCPUs (AMD EPYC, Intel Xeon).", "r²SCAN optical spectrum in VASP, 4 runs (100 atoms): 534 to 703 s each on 16 vCPUs (AMD EPYC)."]}